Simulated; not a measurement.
{"material": "Ru(0001) on ZnF₂(100) (rutile structure)", "family": "metal films on oxides and halides", "design": {"metal": "Ru(0001)", "substrate": "ZnF2(100)"}, "interface": "Ru(0001) on ZnF₂(100) (rutile structure)", "metal_structure": "hcp", "model": "A clean film on a clean face, at 0 K. It is strained to a common cell with at least six of its atoms to a layer, and never to a smaller one or a multiple of that, even where the two lattices match, so it usually meets the face at many different sites. The work of adhesion is the work to part them, or twice the metal's surface energy if that is less. The contact angle follows from it by the Young–Dupré equation.", "method": "r²SCAN+rVV10 with PAW at 450 eV, in the DFT code. The learned potential PET-MAD searched for the face's reconstruction and the film's placing, and DFT relaxed the lowest that it found, with the ceramic's lower half held and the film's outer layers rigid. There is no dipole correction. Each material's crystal and surface energy, and an insulator's band edges, were calculated once beforehand, and aren't among this design's timed runs.", "check_against_measurements": {"summary": "The work of adhesion was compared with published wetting, mostly read at second hand (Harding 1970, Ogino 1973, Li 1992, Gladkikh 2015, and others). Nearly all is of liquid drops, whose works were divided by 0.78, the median ratio of the liquids' measured tensions to the calculated surface energies. On 46 pairs, changes were 0.73 J/m² off, against 0.84 for predicting none, but changes of substrate alone were no better than predicting none, and Fe, Co and Ni on silica came out about 1 J/m² too low. So the least change is supported only for a change of metal. A single contact angle, fitted to all pairs, does better, at 0.60. Pairs that reacted in the laboratory were left out, though some are allowed here, such as Ti on MgO. The angle was not scored, and the height and the barrier are unchecked. Three pairs that were found later, on Y₂O₃ and BaTiO₃, were missed by 0.4 to 0.6 J/m², and leave those figures nearly as they are. Only 16 of the listed crystals were compared, so the rest are unchecked, as are films of Sb, Bi and compounds.", "properties": {"work of adhesion": {"bar": "missed, with an error in a change of 0.73 J/m² where at most 0.45 was allowed, and 73% of signs right where 80% were needed", "least_change_taken_as_resolved": "0.8 J/m²"}}, "failed": {"a work of adhesion's change between two substrates": "an error in a change of 0.68 J/m², against a bar of 0.45 and 0.60 for predicting no change"}}, "work_of_adhesion_J_per_m2": 0.94, "work_to_part_J_per_m2": 0.94, "work_to_part_before_sides_relax_J_per_m2": 1.94, "work_to_part_by_PET_MAD_J_per_m2": 0.43, "given_back_as_sides_relax_J_per_m2": {"film": 0.01, "ceramic": 0.99}, "contact_angle_degrees": 135, "metal_surface_energy_J_per_m2": 3.24, "ceramic_surface_energy_mean_of_both_faces_J_per_m2": 0.8, "first_layer_above_highest_ceramic_atom_angstrom": 1.99, "first_layer_to_nearest_ceramic_atom": {"Ru–F": {"least_angstrom": 2.1, "mean_angstrom": 2.73, "film_atoms": 14, "film_atoms_near_the_least": 6, "near_means_within_angstrom": 0.35}, "Ru–Zn": {"least_angstrom": 2.83, "mean_angstrom": 2.98, "film_atoms": 14, "film_atoms_near_the_least": 12, "near_means_within_angstrom": 0.35}}, "in_the_top_angstrom_of_a_cell_of_the_bare_face": "1 F and 1 Zn", "area_angstrom2": 87.6, "film_principal_strains": [0.003, -0.0084], "angle_as_laid_between_film_shortest_in_plane_bond_and_face_shortest_repeat_degrees": 0.0, "k_mesh": [5, 2, 1], "electron_barrier_with_HSE06_edges_eV": 2.17, "ceramic_HSE06_gap_on_its_mesh_eV": 6.19, "barrier_range_over_the_middle_atoms_eV": 0.31, "barrier_definition": "The bulk's HSE06 conduction edge, lined up on the electrostatic potential at the slab's middle atoms, less the slab's r²SCAN+rVV10 Fermi level. The range is the span of those atoms' line-ups. That span is between single sites of a thin, relaxed slab, and isn't the mean's error. In 173 test designs the innermost atoms alone moved the mean by at most about 0.25 eV.", "bulk_HSE06_and_r2SCAN_edges_seconds_on_16_CPUs": 20, "crystals": ["ZnF₂ is indexed in P42/mnm, with a = 4.683 Å, c = 3.118 Å, as DFT relaxed it. It started from the Crystallography Open Database's entry 2103615, which PET-MAD relaxed first."], "structure_relaxed_by_PET_MAD": {"cell_angstrom": [[-4.683, 0.0, 0.0], [0.0, -18.71, 0.0], [0.0, 0.0, 28.278]], "elements": ["F", "F", "F", "F", "F", "F", "Zn", "Zn", "Zn", "Zn", "Zn", "Zn", "F", "F", "F", "F", "F", "F", "F", "F", "F", "F", "F", "F", "Zn", "Zn", "Zn", "Zn", "Zn", "Zn", "F", "F", "F", "F", "F", "F", "F", "F", "F", "F", "F", "F", "Zn", "Zn", "Zn", "Zn", "Zn", "Zn", "F", "F", "F", "F", "F", "F", "F", "F", "F", "F", "F", "F", "Zn", "Zn", "Zn", "Zn", "Zn", "Zn", "F", "F", "F", "F", "F", "F", "Ru", "Ru", "Ru", "Ru", "Ru", "Ru", "Ru", "Ru", "Ru", "Ru", "Ru", "Ru", "Ru", "Ru", "Ru", "Ru", "Ru", "Ru", "Ru", "Ru", "Ru", "Ru", "Ru", "Ru", "Ru", "Ru", "Ru", "Ru", "Ru", "Ru", "Ru", "Ru", "Ru", "Ru", "Ru", "Ru", "Ru", "Ru", "Ru", "Ru", "Ru", "Ru", "Ru", "Ru", "Ru", "Ru", "Ru", "Ru", "Ru", "Ru", "Ru", "Ru", "Ru", "Ru", "Ru", "Ru"], "positions_angstrom": [[-2.964, -15.595, 5.5], [-2.964, -12.477, 5.5], [-2.964, -9.359, 5.5], [-2.964, -6.24, 5.5], [-2.964, -3.122, 5.5], [-2.964, -0.004, 5.5], [-2.39, -14.036, 6.48], [-2.39, -10.918, 6.48], [-2.39, -7.799, 6.48], [-2.39, -4.681, 6.48], [-2.39, -1.563, 6.48], [-2.39, -17.154, 6.48], [-1.305, -15.593, 7.346], [-1.305, -12.475, 7.346], [-1.305, -9.356, 7.346], [-1.305, -6.238, 7.346], [-1.305, -3.12, 7.346], [-1.305, -0.001, 7.346], [-3.711, -14.034, 7.964], [-3.711, -10.915, 7.964], [-3.711, -7.797, 7.964], [-3.711, -4.678, 7.964], [-3.711, -1.56, 7.964], [-3.711, -17.152, 7.964], [-0.002, -15.592, 8.852], [-0.002, -12.474, 8.852], [-0.002, -9.356, 8.852], [-0.002, -6.237, 8.852], [-0.002, -3.119, 8.852], [-0.002, -0.0, 8.852], [-0.923, -14.033, 9.776], [-0.923, -10.914, 9.776], [-0.923, -7.796, 9.776], [-0.923, -4.678, 9.776], [-0.923, -1.559, 9.776], [-0.923, -17.151, 9.776], [-3.351, -15.607, 10.402], [-3.345, -12.433, 10.428], [-3.26, -9.354, 10.453], [-3.341, -6.274, 10.425], [-3.352, -3.102, 10.404], [-3.328, 0.002, 10.396], [-2.36, -14.029, 11.144], [-2.29, -10.88, 11.313], [-2.289, -7.823, 11.311], [-2.358, -4.676, 11.146], [-2.317, -1.54, 11.191], [-2.316, -17.164, 11.191], [-1.323, -15.601, 11.99], [-1.315, -12.519, 11.979], [-1.358, -9.353, 12.404], [-1.309, -6.186, 11.979], [-1.324, -3.102, 11.99], [-1.288, 0.002, 12.041], [-3.614, -14.074, 12.83], [-3.733, -10.908, 12.901], [-3.729, -7.798, 12.898], [-3.613, -4.632, 12.833], [-3.618, -1.524, 12.834], [-3.618, -17.184, 12.831], [-0.01, -15.674, 13.486], [-0.001, -12.571, 13.482], [0.076, -9.35, 13.986], [0.002, -6.135, 13.485], [-0.011, -3.031, 13.485], [-0.011, 0.003, 13.621], [-1.128, -14.285, 14.271], [-1.418, -11.61, 14.365], [-1.415, -7.099, 14.364], [-1.128, -4.418, 14.272], [-1.19, -1.51, 14.229], [-1.19, -17.191, 14.228], [-3.642, -13.345, 16.437], [-6.02, -11.973, 16.431], [-3.638, -16.014, 16.426], [-5.995, -14.648, 16.406], [-3.644, -18.695, 16.41], [-5.987, -17.343, 16.394], [-3.639, -21.376, 16.426], [-5.987, -20.051, 16.394], [-3.645, -24.046, 16.437], [-5.996, -22.745, 16.404], [-3.662, -26.743, 16.412], [-6.021, -25.42, 16.429], [-3.662, -29.358, 16.411], [-6.02, -28.052, 16.437], [-4.444, -14.689, 18.484], [-6.783, -13.349, 18.481], [-4.439, -17.363, 18.477], [-6.776, -16.021, 18.47], [-4.439, -20.03, 18.477], [-6.772, -18.697, 18.464], [-4.444, -22.703, 18.484], [-6.777, -21.372, 18.469], [-4.449, -25.378, 18.486], [-6.784, -24.044, 18.48], [-4.445, -28.051, 18.488], [-6.794, -26.712, 18.498], [-4.449, -12.015, 18.486], [-6.795, -29.391, 18.498], [-3.657, -13.351, 20.65], [-5.999, -12.014, 20.65], [-3.657, -16.024, 20.65], [-5.999, -14.687, 20.65], [-3.657, -18.697, 20.65], [-5.999, -17.36, 20.65], [-3.657, -21.37, 20.65], [-5.999, -20.033, 20.65], [-3.657, -24.042, 20.65], [-5.999, -22.706, 20.65], [-3.657, -26.715, 20.65], [-5.999, -25.379, 20.65], [-3.657, -29.388, 20.65], [-5.999, -28.052, 20.65], [-4.438, -14.687, 22.778], [-6.779, -13.351, 22.778], [-4.438, -17.36, 22.778], [-6.779, -16.024, 22.778], [-4.438, -20.033, 22.778], [-6.779, -18.697, 22.778], [-4.438, -22.706, 22.778], [-6.779, -21.37, 22.778], [-4.438, -25.379, 22.778], [-6.779, -24.042, 22.778], [-4.438, -28.052, 22.778], [-6.779, -26.715, 22.778], [-4.438, -12.014, 22.778], [-6.779, -29.388, 22.778]]}, "structure_relaxed_by_DFT": {"cell_angstrom": [[-4.683, 0.0, 0.0], [0.0, -18.71, 0.0], [0.0, 0.0, 28.278]], "elements": ["F", "F", "F", "F", "F", "F", "Zn", "Zn", "Zn", "Zn", "Zn", "Zn", "F", "F", "F", "F", "F", "F", "F", "F", "F", "F", "F", "F", "Zn", "Zn", "Zn", "Zn", "Zn", "Zn", "F", "F", "F", "F", "F", "F", "F", "F", "F", "F", "F", "F", "Zn", "Zn", "Zn", "Zn", "Zn", "Zn", "F", "F", "F", "F", "F", "F", "F", "F", "F", "F", "F", "F", "Zn", "Zn", "Zn", "Zn", "Zn", "Zn", "F", "F", "F", "F", "F", "F", "Ru", "Ru", "Ru", "Ru", "Ru", "Ru", "Ru", "Ru", "Ru", "Ru", "Ru", "Ru", "Ru", "Ru", "Ru", "Ru", "Ru", "Ru", "Ru", "Ru", "Ru", "Ru", "Ru", "Ru", "Ru", "Ru", "Ru", "Ru", "Ru", "Ru", "Ru", "Ru", "Ru", "Ru", "Ru", "Ru", "Ru", "Ru", "Ru", "Ru", "Ru", "Ru", "Ru", "Ru", "Ru", "Ru", "Ru", "Ru", "Ru", "Ru", "Ru", "Ru", "Ru", "Ru", "Ru", "Ru"], "positions_angstrom": [[-2.964, -15.595, 5.5], [-2.964, -12.477, 5.5], [-2.964, -9.359, 5.5], [-2.964, -6.24, 5.5], [-2.964, -3.122, 5.5], [-2.964, -0.004, 5.5], [-2.39, -14.036, 6.48], [-2.39, -10.918, 6.48], [-2.39, -7.799, 6.48], [-2.39, -4.681, 6.48], [-2.39, -1.563, 6.48], [-2.39, -17.154, 6.48], [-1.305, -15.593, 7.346], [-1.305, -12.475, 7.346], [-1.305, -9.356, 7.346], [-1.305, -6.238, 7.346], [-1.305, -3.12, 7.346], [-1.305, -0.001, 7.346], [-3.711, -14.034, 7.964], [-3.711, -10.915, 7.964], [-3.711, -7.797, 7.964], [-3.711, -4.678, 7.964], [-3.711, -1.56, 7.964], [-3.711, -17.152, 7.964], [-0.002, -15.592, 8.852], [-0.002, -12.474, 8.852], [-0.002, -9.356, 8.852], [-0.002, -6.237, 8.852], [-0.002, -3.119, 8.852], [-0.002, -0.0, 8.852], [-0.923, -14.033, 9.776], [-0.923, -10.914, 9.776], [-0.923, -7.796, 9.776], [-0.923, -4.678, 9.776], [-0.923, -1.559, 9.776], [-0.923, -17.151, 9.776], [-3.302, -15.59, 10.317], [-3.298, -12.452, 10.34], [-3.252, -9.355, 10.36], [-3.298, -6.259, 10.341], [-3.302, -3.121, 10.317], [-3.296, -0.001, 10.307], [-2.339, -14.041, 11.201], [-2.306, -10.907, 11.284], [-2.307, -7.803, 11.285], [-2.34, -4.671, 11.202], [-2.333, -1.557, 11.202], [-2.333, -17.155, 11.202], [-1.305, -15.609, 11.97], [-1.286, -12.509, 11.958], [-1.376, -9.355, 12.274], [-1.288, -6.202, 11.961], [-1.305, -3.102, 11.97], [-1.302, -0.0, 11.96], [-3.699, -14.056, 12.733], [-3.778, -10.915, 12.75], [-3.779, -7.795, 12.751], [-3.7, -4.655, 12.733], [-3.714, -1.544, 12.696], [-3.714, -17.168, 12.696], [-0.014, -15.647, 13.556], [-0.014, -12.539, 13.556], [0.082, -9.356, 13.78], [-0.015, -6.172, 13.558], [-0.014, -3.064, 13.556], [-0.035, -0.001, 13.541], [-1.321, -14.197, 14.104], [-1.506, -11.374, 14.184], [-1.508, -7.337, 14.188], [-1.322, -4.51, 14.105], [-1.338, -1.508, 14.072], [-1.338, -17.202, 14.071], [-3.707, -13.37, 16.174], [-6.086, -11.977, 16.197], [-3.703, -16.029, 16.178], [-6.06, -14.655, 16.18], [-3.701, -18.702, 16.18], [-6.048, -17.35, 16.18], [-3.703, -21.375, 16.177], [-6.048, -20.056, 16.18], [-3.707, -24.035, 16.174], [-6.06, -22.75, 16.18], [-3.729, -26.742, 16.165], [-6.086, -25.428, 16.197], [-3.729, -29.373, 16.165], [-6.089, -28.057, 16.204], [-4.49, -14.702, 18.239], [-6.852, -13.356, 18.241], [-4.484, -17.37, 18.242], [-6.846, -16.028, 18.24], [-4.484, -20.034, 18.242], [-6.845, -18.702, 18.239], [-4.49, -22.702, 18.239], [-6.846, -21.376, 18.239], [-4.494, -25.372, 18.236], [-6.852, -24.048, 18.241], [-4.5, -28.058, 18.233], [-6.856, -26.719, 18.249], [-4.494, -12.032, 18.236], [-6.856, -29.396, 18.249], [-3.714, -13.356, 20.362], [-6.056, -12.02, 20.362], [-3.714, -16.029, 20.362], [-6.056, -14.693, 20.362], [-3.714, -18.702, 20.362], [-6.056, -17.366, 20.362], [-3.714, -21.375, 20.362], [-6.056, -20.039, 20.362], [-3.714, -24.048, 20.362], [-6.056, -22.712, 20.362], [-3.714, -26.721, 20.362], [-6.056, -25.384, 20.362], [-3.714, -29.394, 20.362], [-6.056, -28.057, 20.362], [-4.495, -14.693, 22.49], [-6.836, -13.356, 22.49], [-4.495, -17.366, 22.49], [-6.836, -16.029, 22.49], [-4.495, -20.039, 22.49], [-6.836, -18.702, 22.49], [-4.495, -22.712, 22.49], [-6.836, -21.375, 22.49], [-4.495, -25.384, 22.49], [-6.836, -24.048, 22.49], [-4.495, -28.057, 22.49], [-6.836, -26.721, 22.49], [-4.495, -12.02, 22.49], [-6.836, -29.394, 22.49]]}, "run_times": ["search of a film's placings with PET-MAD (128 atoms): 181 s on 16 vCPUs (AMD EPYC).", "r²SCAN+rVV10 relaxation of a slab, 5 runs (56 to 128 atoms): 30 to 588 s each on 16 vCPUs (AMD EPYC).", "r²SCAN+rVV10 levels of a slab (128 atoms): 103 s on 16 vCPUs (AMD EPYC)."]}